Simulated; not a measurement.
{"property": "capture of carriers at a defect's level", "host": "tetragonal SrTiO₃", "formula": "SrTiO3", "space_group": "I4/mcm", "defect": "Cu on a site of Ti", "symbol": "Cu_Ti", "level": "(+1/0)", "series": ["Capture at the levels of Cu_Ti in tetragonal SrTiO₃", "Capture at the (+1/0) level of Cu_Ti in tetragonal SrTiO₃, alone and with a neighbouring defect", "Capture at the (+1/0) level of defects on a site of Ti in tetragonal SrTiO₃", "Capture at the (+1/0) level of Cu on a cation's site, in several hosts"], "method": "Every value is calculated by DFT, and not measured, in our plane-wave PAW DFT code. Each is under its method's name: the screened hybrid HSE06; DD-r²SCAN, which is r²SCAN with a share of 1/ε∞ = 0.177 of unscreened exact exchange; the middle-range hybrid HISS; or plain r²SCAN, whose gap is too narrow. The cell has 130 sites, on r²SCAN's lattice, with one mean-value k-point and smooth cutoffs centred on 510 eV (HSE06 and HISS) and 540 eV (DD-r²SCAN and r²SCAN). Each charge's start came from a search of many sites, shapes and spins in r²SCAN and HSE06. HSE06 relaxed those starts. To find two states that a downhill path joins, one charge's structure is then given the other charge and relaxed. Each method relaxed both states at those spins, and followed each along the line through the minima, with closed shells kept unpolarised. Lower electronic states were searched for at both minima's structures, and not at the other points. The points take a looser SCF tolerance than the default, which moved a test's energy by under 0.2 meV. Where the carrier leaves its orbital on the defect, the difference of the two curves is extended as a straight line. Levels have Kumagai and Oba's correction (Phys. Rev. B 89, 195205), and count from that method's own band edges. The ions beyond the cell are added, as a second vibration that a point charge displaces, to the relaxation energies, Huang–Rhys factors, light, barriers and cross-sections. Cross-sections follow Alkauskas, Yan and Van de Walle (Phys. Rev. B 90, 075202), on each method's anharmonic curves. All take HSE06's electron–phonon coupling with the bands within 26 meV of the edge, uncorrected for the cell's charge, and a point charge's Sommerfeld factor at HSE06's harmonic mean mass. That analysis is by our own code. There is no spin–orbit coupling, dispersion term, vibrational entropy or narrowing of the gap by vibrations.", "lab_check": {"result": "This kind missed most of the marks that were set before it was compared with measurements. Only its levels passed. The figures are HSE06's, mostly for Si, Ge and GaN, and no gate oxide or silicon nitride was checked.", "levels": "Passed in HSE06 and DD-r²SCAN, and missed in the other two. 55 of 57 were found, and missed by 0.13 eV on average (10% of the gap), and by up to 0.67. DD-r²SCAN's missed by 0.13, HISS's by 0.18 and r²SCAN's by 0.28. Differences within a host missed by 0.14 eV, which is 90% of their mean size, though those over 0.2 eV had the right sign in 93% of pairs. The only three in oxides (Ga₂O₃ and ZnO) were all about 0.4 eV too shallow (34 to 71% of their depth). HSE06's gaps of GaN and AlN are 8% too narrow, and the other hybrids' 5 to 16% too wide. Oxides' gaps may be further off.", "relaxation_energies": "Missed. 20 were too large by 0.17 eV on average (53% of the measured mean), as an offset and not a factor, and the other hybrids' were larger still. In GaN about 0.07 eV of that comes from how the measured ones are defined. Changes within a host were good to 28%, and those over 0.1 eV had the right sign in 96% of pairs. Ten phonon energies were 37% too low, largely as they leave out the ions beyond the cell.", "light": "Missed. All 16 energies were too low, by 0.45 eV on average (17%; DD-r²SCAN's missed by 12% and HISS's by 11%) and by up to 1.3 in ZnO, though changes over 0.2 eV within a host all had the right sign. Ten widths in GaN were within 11% on average, but their order was unreliable.", "cross_sections": "Missed badly. 30 of 44 got a value. The 16 that release under three times their relaxation energy were off by a median factor of 10, and by up to 10⁵. The other 14 were off by a median factor of about 6,000, and by up to 10¹⁰ or more, nearly all too low, as were all 7 at attractive centres.", "barriers": "Missed. The cross-sections' own had a value for only 11, which missed by 0.02 eV on average, or as much as their size. Of the 16 classical barriers on the curves, 8 were under 0.1 eV, and the rest were 0.12 to 2.3 eV. So a high barrier or a small cross-section here doesn't show that the real capture is slow."}, "known_error": "A random sample, of 69 levels of 25 defects, was repeated in HSE06 in a cell about twice as large, at one k-point. In gaps over 2 eV the levels moved by 0.3% of the gap on average, the relaxation energies by 1.5% of their mean and the barriers by 5% of theirs. In narrower gaps those were 1.3%, 7% and 27%, the last mostly in a few cases. Cross-sections typically moved under twofold, but at worst by over 10⁵ (in Ge). By the later, fuller set of those repeats, about one in nine distances between the minima, and one in seven Huang–Rhys factors, moved by 10% or more. Searching 26 crossings in all coordinates changed their barriers by about 20% of their mean, and lowered 5 by over 0.1 eV. In a small cell, VASP's HSE06 repeated 172 sums of the two relaxation energies to 0.3% of their mean in the wider gaps, and to 0.5% in the narrower. In one more it ended in another electronic state, and was 55% higher. A barrier that rests on an extended curve is rough. Searching 47 defects again, with three times the random moves, found a state that was over 0.1 eV lower at 5 of their 154 stable charges (3%), all in oxides.", "definitions": "Q is the mass-weighted distance along the straight line from the higher charge's minimum (x = 0) to the lower's (x = 1). A charge's relaxation energy is its energy at the other's structure above its own minimum. Its phonon energy is from the cell's curvature along Q about that minimum, and its Huang–Rhys factor counts the phonons in its relaxation. A barrier on the curves is the least classical energy at which the two states meet, with the carrier at its band's edge. Tunnelling or a crossing off the line can make a real activation energy far lower, and a repulsive centre's field adds to it. Marcus's is (released − λ)²/4λ, for the mean relaxation energy λ, where the two are within twofold. A capture is inverted if it releases more than the final charge's relaxation energy. Light's energies are vertical ones, between the level and that band's edge. They're given where they lie in the gap and both charges keep the carrier on the defect, and don't show that it glows. A width is at half height, for a Gaussian. It takes one vibration along the line for all those in the cell, and so is narrower than they would give wherever soft and stiff ones both take part. A cross-section is for direct capture by many phonons alone, into one final structure, and is the coefficient over √(3kT/m), with the density-of-states mass. It leaves out capture through excited or hydrogen-like states, other vibrations, Auger capture and light, so a real one can be far larger. The carrier is taken to be in its band, though many oxides trap holes by themselves. A host's atom between the sites, with an empty site beside it, has sometimes just swung aside by about 1 Å, with its bonds whole. A small v is a vacancy.", "notes_with_values_in_HSE06_unless_they_name_another_method": ["This host has a very soft polar vibration, so its values depend more than most on the cell and the lattice.", "Some of these results are doubtful; see the notes after them."], "band_gap_eV": {"HSE06": 3.35, "DD-r²SCAN": 3.75, "HISS": 4.06, "r²SCAN": 2.3}, "level_above_valence_band_eV": {"HSE06": 0.62, "DD-r²SCAN": 0.83, "HISS": 0.8, "r²SCAN": 0.55}, "distance_between_the_minima_u½Å": {"HSE06": 3.23, "DD-r²SCAN": 2.69, "HISS": 2.92, "r²SCAN": 2.26}, "longest_move_of_an_atom_Å": {"HSE06": 0.16, "DD-r²SCAN": 0.16, "HISS": 0.18, "r²SCAN": 0.12}, "part_of_each_relaxation_energy_from_ions_beyond_the_cell_eV": 0.31, "states": [{"charge": 1, "net_spin_μB": 0, "structure_in_HSE06": "One O lies between the sites, with 1 O at 1.45 Å, 1 Ti at 1.95 Å and 2 Sr at 2.39 to 2.41 Å. One Cu lies on a 6-fold site of Ti, with 5 O at 1.85 to 2.19 Å. A 6-fold site of O is empty, 1.34 Å from the O and 1.90 Å from the Cu. Those two atoms are 2.84 Å apart.", "relaxation_energy_eV": {"HSE06": 1.13, "DD-r²SCAN": 1.14, "HISS": 1.32, "r²SCAN": 0.86}, "phonon_energy_meV": {"HSE06": 27, "DD-r²SCAN": 32, "HISS": 33, "r²SCAN": 31}, "Huang_Rhys_factor": {"HSE06": 33.0, "DD-r²SCAN": 29.0, "HISS": 34.0, "r²SCAN": 21.0}}, {"charge": 0, "net_spin_μB": 1, "structure_in_HSE06": "One O lies between the sites, with 1 O at 1.46 Å, 1 Ti at 1.96 Å and 2 Sr at 2.40 to 2.41 Å. One Cu lies on a 6-fold site of Ti, with 5 O at 1.97 to 2.13 Å. A 6-fold site of O is empty, 1.31 Å from the O and 1.95 Å from the Cu. Those two atoms are 2.87 Å apart.", "relaxation_energy_eV": {"HSE06": 1.39, "DD-r²SCAN": 1.37, "HISS": 1.57, "r²SCAN": 1.06}, "phonon_energy_meV": {"HSE06": 35, "DD-r²SCAN": 40, "HISS": 41, "r²SCAN": 39}, "Huang_Rhys_factor": {"HSE06": 35.0, "DD-r²SCAN": 30.0, "HISS": 34.0, "r²SCAN": 23.0}}], "electron_capture": {"reaction": "Cu_Ti(+1) + e⁻ → Cu_Ti(0)", "centre": "attractive", "energy_released_eV": {"HSE06": 2.73, "DD-r²SCAN": 2.93, "HISS": 3.25, "r²SCAN": 1.75}, "Marcus's_barrier_eV": {"HSE06": 0.42, "DD-r²SCAN": 0.56, "HISS": 0.57, "r²SCAN": 0.16}, "emitted_light_eV": {"HSE06": 1.34, "DD-r²SCAN": 1.56, "HISS": 1.68, "r²SCAN": 0.69}, "its_width_at_0_K_eV": {"HSE06": 0.56, "DD-r²SCAN": 0.59, "HISS": 0.62}, "doubts_on_the_cross_section": "The coupling along the line is very weak, as it is where symmetry forbids it, so other vibrations, or a band just past the edge, may carry the capture. An attractive centre often captures much faster through its hydrogen-like states.", "direct_multiphonon_cross_section_at_300_K_cm²": {"HSE06": 5e-21, "DD-r²SCAN": 5.2e-22, "HISS": 2.3e-22, "r²SCAN": 7.9e-19}, "its_range_among_the_hybrids_in_decades": 1.3, "in_HSE06": {"coupling_eV_per_u½Å": 0.0038, "coupling_taken_at": "Cu_Ti(+1)", "Sommerfeld_factor_at_300_K": 1.2, "coefficient_at_300_K_cm³_per_s": 5.7e-14, "cross_section_cm²": {"150 K": 9.4e-22, "450 K": 2.2e-20}, "its_activation_energy_near_300_K_eV": 0.09}}, "hole_capture": {"reaction": "Cu_Ti(0) + h⁺ → Cu_Ti(+1)", "centre": "neutral", "energy_released_eV": {"HSE06": 0.62, "DD-r²SCAN": 0.83, "HISS": 0.8, "r²SCAN": 0.55}, "barrier_on_the_curves_eV": {"HSE06": 0.07, "DD-r²SCAN": 0.03, "HISS": 0.06, "r²SCAN": 0.03}, "Marcus's_barrier_eV": {"HSE06": 0.08, "DD-r²SCAN": 0.04, "HISS": 0.07, "r²SCAN": 0.04}, "absorbed_light_that_frees_the_carrier_eV": {"HSE06": 2.02, "DD-r²SCAN": 2.2, "HISS": 2.37, "r²SCAN": 1.61}, "direct_multiphonon_cross_section_at_300_K_cm²": {"HSE06": 1.1e-16, "DD-r²SCAN": 3.8e-16, "HISS": 1.2e-16, "r²SCAN": 2.4e-16}, "its_range_among_the_hybrids_in_decades": 0.5, "in_HSE06": {"coupling_eV_per_u½Å": 0.0059, "coupling_taken_at": "Cu_Ti(+1)", "Sommerfeld_factor_at_300_K": 1.0, "coefficient_at_300_K_cm³_per_s": 7e-10, "cross_section_cm²": {"150 K": 8.1e-17, "450 K": 1.3e-16}, "its_activation_energy_near_300_K_eV": 0.01}}, "agreement_between_methods": {"the_level_lies": {"in the gap's lower half": "HSE06, DD-r²SCAN, HISS and r²SCAN"}, "the_lower_barrier_on_the_curves_is": {"the hole's": "HSE06, DD-r²SCAN, HISS and r²SCAN"}, "the_electron's_capture_is": {"inverted": "HSE06, DD-r²SCAN, HISS and r²SCAN"}, "the_hole's_capture_is": {"not inverted": "HSE06, DD-r²SCAN, HISS and r²SCAN"}, "range_of_λ_among_the_hybrids_as_percent_of_its_mean": 15}, "atoms_in_HSE06": {"orbital_that_takes_the_carrier": "By Löwdin's projections at x = 0.5 and one k-point, which can make like atoms differ, it has 41% on Cu1 (mostly d), 13% on O3 (mostly p), 12% on O4 (mostly p), 11% on O5 (mostly p) and 10% on O6 (mostly p), and 4% on the half of the atoms that is furthest from the defect.", "bonds_and_near_distances_that_change_most_Å_from_+1_to_0": ["Ti4–O3 2.141 → 1.858", "O4–Ti3 2.090 → 1.861", "O12–Ti4 1.867 → 2.074", "O12–Ti5 2.046 → 1.872", "Ti3–O11 1.876 → 2.041", "Ti2–O5 2.017 → 1.867"], "columns": "atom | place at x = 0, in Å from the defect's middle | move to x = 1, in Å | moments at x = 0 and 1, in μB | Bader charges likewise", "nearest_atoms": ["Cu1 | 0.26 0.27 -1.50 | 0.03 0.00 -0.04 | 0.00 0.75 | 1.36 1.27", "O1 | -0.55 -0.53 1.10 | 0.03 0.00 -0.01 | 0.00 0.00 | -0.72 -0.72", "O2 | -1.08 -1.03 2.36 | 0.07 -0.04 -0.01 | 0.00 0.00 | -0.78 -0.78", "O3 | 1.56 1.57 -1.31 | 0.13 0.09 -0.02 | 0.00 0.05 | -1.25 -1.31", "O4 | 1.58 -1.04 -1.41 | 0.11 -0.08 0.00 | 0.00 0.05 | -1.26 -1.31", "O5 | -1.07 1.59 -1.45 | -0.03 0.07 -0.01 | 0.00 0.05 | -1.27 -1.31", "O6 | -1.08 -1.07 -1.66 | -0.02 -0.07 -0.02 | 0.00 0.05 | -1.24 -1.29", "Ti1 | 0.45 0.37 2.52 | -0.02 0.05 -0.01 | 0.00 0.00 | 2.33 2.33", "O7 | 0.36 0.35 -3.69 | 0.07 0.02 0.03 | 0.00 0.00 | -1.28 -1.29", "Sr1 | -2.65 0.32 0.35 | 0.00 -0.02 0.01 | 0.00 0.00 | 1.63 1.63", "Sr2 | 0.36 -2.64 0.37 | -0.04 -0.02 0.00 | 0.00 0.00 | 1.64 1.63", "O8 | 1.65 1.66 2.08 | 0.03 -0.03 -0.07 | 0.00 0.00 | -1.32 -1.32", "O9 | 1.72 -1.04 2.33 | 0.04 -0.01 -0.01 | 0.00 0.00 | -1.34 -1.35", "O10 | -1.04 1.72 2.37 | 0.04 -0.01 0.00 | 0.00 0.00 | -1.34 -1.35", "Ti2 | -2.49 3.02 -1.50 | 0.05 -0.06 0.00 | 0.00 0.01 | 2.40 2.39", "Ti3 | 3.05 -2.52 -1.50 | -0.07 0.06 0.01 | 0.00 0.01 | 2.40 2.39", "Ti4 | 3.08 3.07 -1.49 | -0.07 -0.10 0.02 | 0.00 0.01 | 2.39 2.39", "Ti5 | 5.83 5.82 -1.50 | -0.08 -0.06 -0.01 | 0.00 0.00 | 2.41 2.40", "O11 | 4.39 -3.82 -1.64 | 0.06 -0.05 -0.01 | 0.00 0.00 | -1.33 -1.35", "O12 | 4.39 4.38 -1.70 | 0.06 0.05 -0.03 | 0.00 0.00 | -1.33 -1.34"]}, "curves_in_HSE06": {"columns": "x | Q in u½Å | the cell's energy in eV above its own minimum, of Cu_Ti(+1) | of Cu_Ti(0). Brackets mark a point that the curve leaves out, as one charge's electrons are changing their state there or before it, and a dash one that wasn't obtained.", "points": ["-1.30 | -4.20 | 2.649 | (5.742)", "-1.02 | -3.30 | 1.447 | 4.552", "-0.73 | -2.35 | 0.649 | 3.186", "-0.41 | -1.32 | 0.178 | 2.076", "0.00 | 0.00 | 0.000 | 1.082", "0.25 | 0.81 | 0.054 | 0.640", "0.50 | 1.62 | 0.205 | 0.306", "0.75 | 2.42 | 0.455 | 0.084", "1.00 | 3.23 | 0.822 | 0.000", "1.33 | 4.30 | 1.551 | 0.191", "1.57 | 5.08 | (2.302) | 0.642", "1.81 | 5.84 | (3.269) | 1.444", "2.03 | 6.57 | – | 2.649"]}, "host_crystal": {"primitive_cell_Å": ["-5.5178 0.0000 0.0000", "0.0000 -5.5178 0.0000", "2.7589 2.7589 3.9129"], "supercell_matrix": [[-2, 1, 0], [-1, -1, 1], [2, 1, 3]], "nearest_image_Å": 12.3, "means_over_directions_in_r²SCAN": {"optical_permittivity": 5.65, "static_permittivity": 335.0, "mean_longitudinal_optical_phonon_meV": 91}, "masses_of_one_band_and_valley_in_HSE06": {"electron": {"density_of_states": 1.0, "harmonic_mean": 0.59}, "hole": {"density_of_states": 3.2, "harmonic_mean": 1.2}}}, "notes_on_the_results": {"notes_with_values_in_HSE06_unless_they_name_another_method": ["At the other charge's structure Cu_Ti(+1) has a lower electronic state than the one whose values are given: by 0.15 eV in HSE06 (net spin 2 μB), 0.15 eV in DD-r²SCAN (net spin 2 μB) and 0.14 eV in HISS (net spin 2 μB).", "With no defect, this host traps two holes in HSE06 as an O–O bond, and this level is little deeper than that, if at all. ", "In the search for starts, HSE06's perfect cell of this host gained energy by distorting, and a defect's two charges may take unequal parts of that gain."]}, "run_times": ["HSE06 relaxation and search for lower electronic states in our DFT code, 3 runs (130 atoms): 33 to 39 s each on one H100.", "HSE06 in our DFT code: both charges' relaxations, the points of both curves, and the searches for lower electronic states (130 atoms): 248 s on one H100.", "HSE06 relaxation of the perfect supercell, and band edges in the primitive cell, in our DFT code (130 atoms): 22 s on one H100.", "HSE06 electron–phonon couplings with the band edges in our DFT code (130 atoms): 55 s on one H100.", "DD-r²SCAN in our DFT code: both charges' relaxations, the points of both curves, and the searches for lower electronic states (130 atoms): 275 s on one H100.", "DD-r²SCAN relaxation of the perfect supercell, and band edges in the primitive cell, in our DFT code (130 atoms): 32 s on one H100.", "HISS in our DFT code: both charges' relaxations, the points of both curves, and the searches for lower electronic states (130 atoms): 305 s on one H100.", "HISS relaxation of the perfect supercell, and band edges in the primitive cell, in our DFT code (130 atoms): 38 s on one H100.", "r²SCAN in our DFT code: both charges' relaxations, the points of both curves, and the searches for lower electronic states (130 atoms): 912 s on 32 vCPUs (AMD EPYC 9755).", "r²SCAN relaxation of the perfect supercell, and band edges in the primitive cell, in our DFT code (130 atoms): 18 s on 32 vCPUs (Intel Xeon)."]}